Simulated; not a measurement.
{"formula": "Pd2TiAl", "space_group": "Fm-3m", "property": "plasma frequency and Fermi velocity", "method": {"name": "r²SCAN", "program": "The DFT code and BoltzTraP2 26.3.1", "known_error": "In our tests on 28 metals, its plasma frequencies missed the measured ones by 13% in the median and were mostly too high, most of all in the magnets Fe and FeSn, at 1.7 and 2.6 times the measured."}, "notes": ["BoltzTraP2 interpolated the bands from 120 irreducible k-points. The sums over the Fermi surface are at 300 K, without spin–orbit coupling. The plasma frequency is Drude's, unscreened. All electrons are taken to have one mean free path λ, which isn't calculated. Correlations that make electrons heavier are left out."], "structure": {"cell": {"a": 6.211}, "sites": [["Pd", "8c", 0.25, 0.25, 0.25], ["Ti", "4a", 0, 0, 0], ["Al", "4b", 0.5, 0.5, 0.5]], "relaxed_in": "r²SCAN", "starting_structure": "a calculated one from the Materials Cloud three-dimensional crystals database, as copied in the data set Massive Atomic Diversity"}, "values": {"plasma_frequency_eV": 4.19, "rms_fermi_velocity_1e5_m_per_s": 3.51, "resistivity_times_mean_free_path_1e-16_ohm_m2": 10.4}, "ground_state": {"method": "r²SCAN", "program": "dft", "energy_above_hull_meV_per_atom": 0, "magnetic_order": "none"}, "run_times": {"this_property": ["r²SCAN single point with band energies, 3 runs (4 atoms, 9×9×9 k-mesh): from 4 s (bands at 56 k-points) to 7 s (bands at 320 k-points) on 4 vCPUs, summing to 15 s.", "BoltzTraP2, band interpolation and Boltzmann transport, 2 runs (4 atoms, 4 bands): 6 s (56 irreducible k-points) and 6 s (120 irreducible k-points) on 4 vCPUs (Intel Xeon).", "Together these used 1.8 vCPU-minutes."]}}